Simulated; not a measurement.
{"step": "TaCl5* + SiH3* → TaCl4* + SiH3Cl*", "face": "TaSi₂(10-12)", "about": "Part of a network of reactions for the thermal atomic layer deposition of TaSi2 on itself. The slab was cut from the crystal at rev-vdW-DF2's lattice (a = 4.800, c = 6.586 Å), and is 7.6 Å thick, with its lowest 52% of atoms held and Si outermost. In rev-vdW-DF2 it had the lowest surface energy of 24 endings of 6 low-index faces that aren't polar, each in its smallest cell, at chemical potentials midway between those of the film's equilibria with its two neighbouring solids. In rev-vdW-DF2's tests of this slab with Cl, CO and an adatom, a finer k-mesh than the energies' moved an energy of adsorption by up to 0.009 eV (0.6%), a wider cell (where the site was the same) by 0.01 eV (0.7%), and more held layers by 0.06 eV (3.8%), where the percentages are of those energies' mean size.", "method": "Plane-wave PAW DFT in our DFT code. rev-vdW-DF2 made the structures and vibrations, from starts that learned potentials proposed, and r²SCAN+rVV10, optB88-vdW and RPBE are single points on those structures. optB88-vdW is close kin to rev-vdW-DF2, so their agreement shows little, and RPBE has no dispersion, so it binds large fragments too weakly. A star marks what is adsorbed. Each fragment is alone in its cell on a clean face, where a film that grows is crowded and rough. Energies are electronic, with no zero-point energy unless they say so. The slab is Ta27Si60, with its lowest 45 atoms held, in a cell of 1.53 nm² by 25 Å, with a dipole correction. Its k-mesh is 2×2 shifted for structures and 3×3 shifted for energies, which are extrapolated from a Gaussian smearing of 0.2 eV. Each energy had a search for lower electronic states. rev-vdW-DF2's also tested for a magnet, and the other methods have spin only where it found one. Wavenumbers are with the slab held still, so by the reduced mass the stretch of a bond to one of its atoms is too low, by up to about half where that atom is much the lighter. Reactants and products are each at their lowest found, and apart, from runs that aren't among those timed here. For a metal complex that any cycle doses, a whole silane, H2, O2, O3 and N2O, that is only among the forms in which it lands from the gas. Atoms count as bonded within 1.22 times the sum of their covalent radii plus 0.1 Å, and hollows of different stacking aren't told apart.", "search": "The learned potential PET-MAD began 36 scans and 80 guesses with the bonds half made, and refined the lowest, which it also tried at 24 other places. Another learned potential climbed from 32 copies of the lowest tops. A second search began from a low pose of TaCl5* that DFT had relaxed. DFT tried 1 of the lowest paths, and a lower one may exist. Moves between sites and conformers are taken to be faster than the step. One calculator jumped between all these structures, which is the likely cause of any warning on its trajectory's energy.", "known_errors": ["Against 15 barriers of small molecules on Ru, Rh, Ir and NiAl, derived from measurements (three are those of functionals that match molecular beams, one of them RPBE), the mean absolute error was 0.41 eV (46% of the mean size) in rev-vdW-DF2, 0.50 (55%) in r²SCAN+rVV10, 0.35 (39%) in optB88-vdW and 0.16 (18%) in RPBE. On average rev-vdW-DF2 put the 7 from the gas 0.56 eV (77%) too low, the 5 splittings on the surface 0.29 eV (31%) too low and the 3 recombinations 0.28 eV (22%) too high. In rev-vdW-DF2, 29 differences between them of over 0.2 eV (0.87 on average) were 58% off, and 86% had the right sign. So rev-vdW-DF2 missed our pass mark (0.2 eV and 25%, with differences under 50% off and 85% right in sign). RPBE met it. Trends between faces are barely tested. No measured case had a halogen, a precursor or a large ligand, or was on Mo or a silicide.", "In all 26 whole reactions that were checked against tabulated enthalpies (of metal halides, carbonyls and RuO₄), all four methods put the way from the gaseous precursor to the film too far uphill, by a mean 1.6 to 1.9 eV a molecule (47% to 57% of the mean size). Their spread doesn't show this error, and how it's shared among the steps is unknown.", "A random 162 steps were searched again on PET-MAD alone, about three times as hard and from another seed. In rev-vdW-DF2 its top was over 0.1 eV lower (about 14% of a typical barrier) in 24, and that much higher in 11. Only 10 of the lower ones were converged saddles that lead to the products, and those were at most 0.5 eV lower.", "As a test of the program alone, VASP made r²SCAN+rVV10 single points on the same structures for 1099 steps of smaller fragments without spin. Its barriers differed from our DFT code's by a mean 0.004 eV (0.6% of their mean size), and by at most 0.03."], "outcome": "The top is a saddle that was converged on DFT's forces, with a negative curvature along its mode. DFT relaxations from its two sides gave the structures before and after it. Those could stop at 0.05 eV/Å, so either may be a shelf and no true minimum.", "top_above_the_reactants_eV": {"rev-vdW-DF2": 1.01, "r²SCAN+rVV10": 1.08, "optB88-vdW": 0.96, "RPBE": 1.15, "range": "0.19 eV, 18% of their mean size (0.12 eV without RPBE)"}, "reaction_energy_eV": {"rev-vdW-DF2": 0.1, "r²SCAN+rVV10": 0.11, "optB88-vdW": 0.23, "RPBE": -0.02, "range": "0.25 eV, 217% of their mean size (0.13 eV without RPBE)", "signs": "too near zero to tell"}, "rates": {"about": "By transition-state theory, at kT/h over the highest in free energy of the top and the two sides, with no tunnelling, diffusion or count of equivalent paths. Where two fragments meet, a constant is per site, and is to be multiplied by both coverages. The adsorbate's atoms vibrate harmonically on a rigid slab, with imaginary modes and those under 50 cm⁻¹ raised to that, which understates the entropy of what is loosely bound.", "°C": [200, 300, 400], "forward": {"rev-vdW-DF2_zero_point_change_to_the_top_eV": -0.02, "rev-vdW-DF2_prefactor_over_the_top_at_300_°C_per_s": "1.1e+13", "log10_rate_constant_per_s": {"rev-vdW-DF2": [2.5, 4.4, 5.7], "r²SCAN+rVV10": [1.8, 3.8, 5.2], "optB88-vdW": [3.0, 4.8, 6.0], "RPBE": [1.0, 3.1, 4.6], "range": [2.0, 1.7, 1.4], "range_without_RPBE": [1.2, 1.0, 0.8]}}, "backward": {"rev-vdW-DF2_zero_point_change_to_the_top_eV": 0.01, "rev-vdW-DF2_prefactor_over_the_top_at_300_°C_per_s": "2.6e+12", "log10_rate_constant_per_s": {"rev-vdW-DF2": [2.6, 4.3, 5.5], "r²SCAN+rVV10": [1.9, 3.8, 5.1], "optB88-vdW": [4.4, 5.9, 6.9], "RPBE": [-0.2, 2.0, 3.6], "range": [4.6, 3.9, 3.3], "range_without_RPBE": [2.5, 2.1, 1.8]}}}, "in_rev-vdW-DF2": {"apart": {"TaCl5*": "Ta to 5 Si and 2 Ta; Cl to 1 Si (×2); Cl to 1 Ta (×2)", "SiH3*": "Si to 1 Si and 1 Ta; H to 1 Ta", "TaCl4*": "Ta to 5 Si and 2 Ta; Cl to 1 Si (×2); Cl to 1 Ta (×2)", "SiH3Cl*": "Si to 1 Si and 2 Ta; H to 1 Ta (×2)"}, "along_the_path": {"before": {"eV_against_the_top_on_the_structures_mesh": -0.5, "parting_Ta1–Cl2_Å": 2.59, "forming_Cl2–Si7_Å": 3.54, "bonded": "Ta to 2 Si and 3 Ta; Cl to 1 Si; Cl to 1 Ta (×3); Si to 1 Si and 1 Ta; H to 1 Ta"}, "top": {"eV_against_the_top_on_the_structures_mesh": 0.0, "parting_Ta1–Cl2_Å": 2.61, "forming_Cl2–Si7_Å": 2.57, "bonded": "Ta to 2 Si and 2 Ta; Cl to 1 Ta (×3); Si to 1 Si and 1 Ta; H to 1 Ta"}, "after": {"eV_against_the_top_on_the_structures_mesh": -0.36, "parting_Ta1–Cl2_Å": 3.94, "forming_Cl2–Si7_Å": 2.13, "bonded": "Ta to 3 Si and 3 Ta; Cl to 1 Ta (×3); Si to 1 Si and 1 Ta; H to 1 Si and 1 Ta"}}, "at_the_top": {"bonds_to_the_slab_Å": {"Ta1–Si(s)": [2.58, 2.61], "Ta1–Ta(s)": [3.51, 3.61], "Cl3–Ta(s)": [2.65], "Cl4–Ta(s)": [2.61], "Cl5–Ta(s)": [2.62], "Si7–Si(s)": [2.56], "Si7–Ta(s)": [2.69], "H8–Ta(s)": [1.87]}, "own_bonds_Å": {"Ta1–Cl2": 2.61, "Ta1–Cl3": 2.5, "Ta1–Cl4": 2.5, "Ta1–Cl5": 2.57, "Ta1–Cl6": 2.34, "Cl2–Si7": 2.57, "Si7–H8": 1.67, "Si7–H9": 1.49, "Si7–H10": 1.49}, "bader_charge_e": -0.93, "bader_charges_e": {"Ta1": 1.84, "Cl2": -0.59, "Cl3": -0.59, "Cl4": -0.59, "Cl5": -0.6, "Cl6": -0.52, "Si7": 1.92}, "work_function_eV": {"clean": 4.94, "with_it": 5.31}, "d_band_centre_of_the_bonded_atoms_when_clean_eV": 0.62, "largest_move_of_a_slab_atom_Å": 0.18, "wavenumbers_cm-1": "162i 45 65 72 96 99 108 122 140 158 166 175 176 192 202 231 233 242 255 259 337 409 488 593 670 886 1145 1545 2146 2173", "structure_Å": "Ta1 0.00 0.00 1.58; Cl2 -0.09 -2.32 2.77; Cl3 2.44 -0.33 1.98; Cl4 0.81 2.36 1.45; Cl5 -2.49 -0.63 1.35; Cl6 -0.56 0.68 3.75; Si7 -1.60 -4.11 1.71; H8 -0.08 -4.26 1.05; H9 -1.36 -5.11 2.79; H10 -2.72 -3.20 2.07; Ta(s) -1.97 -1.37 -1.11; Ta(s) 2.63 -0.69 -0.64; Si(s) -1.11 1.20 -0.42; Si(s) 0.35 -1.94 -0.13; Ta(s) 1.31 2.17 -1.11; Ta(s) -0.56 -4.29 -0.76; Si(s) -2.89 -5.49 -0.01"}}, "notes": ["Past the top further bonds part, to give TaCl4* + SiH2Cl* + H*, so the path doesn't end at the equation's products, and any backward rate follows only from detailed balance."], "run_times": ["a search for a fragment's poses with the learned potential PET-MAD (93 atoms): 1,652 s on 16 vCPUs (AMD EPYC).", "a search for a step's saddles with the learned potential PET-MAD, 2 runs (97 atoms): 2,181 to 4,559 s each on 16 vCPUs (AMD EPYC).", "rev-vdW-DF2 search for a saddle and its ends in our DFT code, with the learned potential PET-MAD choosing the steps, 3 runs (97 atoms): 956 to 9,065 s each on 16 vCPUs (AMD EPYC, Intel Xeon).", "rev-vdW-DF2 relaxation of a slab in our DFT code (87 atoms): 36 s on 16 vCPUs (AMD EPYC).", "rev-vdW-DF2 single point on a slab in our DFT code, with a search for lower electronic states, 3 runs (87 to 97 atoms): 24 to 403 s each on 16 vCPUs (AMD EPYC).", "r²SCAN+rVV10 single point on a slab in our DFT code, with a search for lower electronic states, 2 runs (87 to 97 atoms): 135 to 275 s each on 16 vCPUs (AMD EPYC).", "optB88-vdW single point on a slab in our DFT code, with a search for lower electronic states, 2 runs (87 to 97 atoms): 43 to 134 s each on 16 vCPUs (AMD EPYC).", "RPBE single point on a slab in our DFT code, with a search for lower electronic states, 2 runs (87 to 97 atoms): 48 to 109 s each on 16 vCPUs (AMD EPYC).", "searches for saddles and their ends with a learned potential, and not DFT (97 atoms): 29 s on one shared H100.", "rev-vdW-DF2 force constants of an adsorbate by finite differences in our DFT code, 2 runs (97 atoms): 711 to 801 s each on 16 vCPUs (AMD EPYC)."]}